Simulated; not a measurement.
{"formula": "NbV4Mo3", "space_group": "Pmmm", "property": "optical response and colour of a metal", "method": {"name": "r²SCAN", "program": "dft", "known_error": "In our tests on 21 metals, its reflectance near 633 nm missed the measured one by 4 percentage points in the median, but by 19 to 28 in copper, TiN and AuAl₂, and in an earlier test by 38 in VN."}, "notes": ["The spectrum is that of independent particles, without local fields or spin–orbit coupling. The free electrons' damping isn't calculated, but taken as 0.1 eV. The transitions between bands are smeared by 0.1 eV, and their lifetimes, which would smooth peaks and dips, are left out.", "A reflectance is a flat surface's at normal incidence, and the colour is that of its mirror reflection in daylight. They and ε are means over polarisations. The film is free-standing and has that mean ε, and the sunlight is AM1.5G. The sphere is far smaller than the wavelength, and a value for a range is a mean over photon energy. The dip is the lowest clear local minimum from 390 to 750 nm, and its place is only rough.", "The lowest plasmon is taken as the first energy at which ε₁ rises through zero with an ε₂ under 2, or under 5 if that zero is sharp. The strongest peak of energy loss can lie far higher. Over 8 eV ε₁ often grazes zero, so the plasmon can be many eV wide, and another zero could have counted. Its energy hasn't been tested against measurement."], "values": {"unscreened_plasma_energy_of_free_electrons_eV": 6.68, "least_unscreened_plasma_energy_over_polarisations_eV": 6.01, "polarisation_of_plasmon_and_onset": "along a", "lowest_plasmon_eV": 11.16, "interband_onset_eV": null, "reflectance_percent": {"450 nm": 56, "550 nm": 61, "633 nm": 60, "650 nm": 60}, "permittivity_at_633_nm": {"ε1": -0.71, "ε2": 30}, "dip_in_reflectance": {"wavelength_nm": 420, "reflectance_percent": 55}, "interband_ε2": {"0.5 eV": 89, "0.75 eV": 37, "1 eV": 29, "1.25 eV": 27, "1.5 eV": 27, "2 eV": 29, "3 eV": 23, "5 eV": 15}, "plasmonic_quality_−ε1/ε2_at_633_nm": 0.02, "colour_CIELAB": {"L*": 82, "a*": -2, "b*": 3, "C*": 4}, "sunlight_absorbed_by_an_opaque_piece_percent": 33, "daylight_through_a_10_nm_film_percent": 15, "width_of_hyperbolic_range_eV": 0.0, "absorption_of_a_small_sphere_in_water_um2_per_um3": {"400 to 700 nm": 10, "700 to 1350 nm": 4.2}, "mean_interband_ε2_from_800_to_2500_nm": 35}, "structure": {"cell": {"a": 3.078, "b": 4.339, "c": 8.753}, "sites": [["Nb", "1a", 0, 0, 0], ["V", "1f", 0.5, 0.5, 0], ["V", "1h", 0.5, 0.5, 0.5], ["V", "2s", 0.5, 0, 0.2594], ["Mo", "1c", 0, 0, 0.5], ["Mo", "2r", 0, 0.5, 0.251]], "relaxed_in": "r²SCAN", "starting_structure": "a calculated one from the Alexandria database"}, "ground_state": {"method": "r²SCAN", "program": "dft", "energy_above_hull_meV_per_atom": 42, "magnetic_order": "none"}, "notes_on_the_results": {"notes": ["The free electrons' plasma energy is 6.68 eV (7.4 along a, 6.5 along b and 6.0 along c). The plasmon is given for light polarised along a, where the crystal conducts best. That polarisation's ε₁ first rises through zero at 2.81 eV, but with an ε₂ of 22 that is too damped to count as a plasmon. The lowest zero that is sharp, or has little loss, is the plasmon at 11.16 eV.", "Up to 8 eV, the mean ε₂ of the transitions between bands has a local peak of 4.7 at 7.3 eV. For light polarised along a, the ε₂ of the transitions between bands is already over 1 at 0.3 eV, the lowest energy that is looked at, so no onset is given. A clear window, in which it stays under 1 just above the plasmon, is looked for only where the plasmon lies under 5 eV.", "The absorption of a small sphere of it in water has no strong, clear peak between 0.5 and 5 eV, but rises to 25 μm² per μm³ by 5 eV. The sphere's plasmon needs ε₁ near −3.5 and a small ε₂.", "From 2.81 eV to 2.93 eV, ε₁ is negative for one polarisation and positive for another, and that is the widest of several such stretches. But to count as hyperbolic it has to be larger in size than ε₂ in both, and no such range is 0.05 eV wide. Within that stretch it comes nearest at 2.86 eV, where ε is 0.70 + 22i along a, −0.62 + 23i along b and 0.04 + 23i along c."]}, "run_times": {"this_property": ["r²SCAN single point with independent-particle optics (8 atoms, 512 k-points, 133 bands, k·p interpolation between the k-points): 3.0 min on 4 vCPUs (AMD EPYC)."]}}